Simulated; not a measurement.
{"formula": "YMn4Al8", "space_group": "I4/mmm", "property": "magnetocrystalline anisotropy and orbital moments", "method": {"name": "r²SCAN with spin–orbit coupling, in the projected form, by second variation, summed by tetrahedra, without the spins' canting", "program": "dft", "known_error": "On 20 ferromagnetic metals in our tests, given their measured structures and orders, it had the measured easy direction for 16 and the anisotropy constant within a factor of two for 10, but another order can reverse its sign. r²SCAN has no unique form for spins that can tilt. On 60 random magnets with small cells, in the DFT code but with smearing, older PAW data and coarser k-meshes, the spin–orbit part in its multicollinear form, which we trust less, differed from the projected form's by a median of 21%, and had the other sign for 6."}, "notes": ["The anisotropy is for 0 K, and includes the dipolar energy. We haven't tested the orbital moments against measurements.", "The remaining notes are on the crystal's structure and ground state.", "A non-collinear magnetic order, of which none was calculated, may be lower.", "r²SCAN can give a metal moments that are too large, or that the real one lacks, and can choose the wrong order."], "caution": "The crystal's structure or ground state is in some doubt; see the notes after the results.", "values": {"anisotropy_constant_MJ_per_m3": -0.13, "anisotropy_energy_meV_per_magnetic_atom": -0.039, "easy_plane_at_right_angles_to": "c", "direction_is_clear_of_the_k_point_error": true, "orbital_moments_μB": {"spins along c": {"Mn": 0.021}, "spins along a": {"Mn": 0.015}}}, "structure": {"cell": {"a": 8.892, "c": 5.088}, "sites": [["Y", "2a", 0, 0, 0], ["Mn", "8f", 0.25, 0.25, 0.25], ["Al", "8i", 0.3421, 0, 0], ["Al", "8j", 0.2786, 0.5, 0]], "relaxed_in": "r²SCAN", "starting_structure": "a calculated one from the Materials Project"}, "ground_state": {"method": "r²SCAN", "program": "dft", "energy_above_hull_meV_per_atom": 0, "magnetic_order": "antiferromagnetic"}, "notes_on_the_results": {"notes": ["In the calculated order, spins are opposed in all of the Mn–Mn pairs at 2.54 Å. The real crystal's pattern can be another.", "Spin–orbit coupling is added to the collinear state by second variation. In r²SCAN the spin moments within atomic spheres are Mn ±2.75 μB.", "The spins lie in the plane at right angles to c. Along c they cost 0.0393 meV per magnetic atom more, so K = −0.125 MJ/m³, to within about 0.006 from the k-points and how they are summed.", "In meV per magnetic atom, the energy along a less that along c is made of +0.020 from spin–orbit coupling in second variation with smearing, +0.000 from removing the smearing and −0.059 from the dipolar fields between the atoms (without a sample's shape). Half the change in each element's spin–orbit energy is Y −0.004, Mn +0.023, Al +0.001. That splits what two elements cause together equally between them, and would add up to the first part if second order were exact.", "Orbital moments are means over a site's atoms, projected on orthogonalised (Löwdin) atomic orbitals, in second variation, and positive where parallel to the atom's spin.", "The dipolar part is summed over the spin density of the run without spin–orbit coupling. It leaves out each atom's field on itself, taking an atom to be all the points that lie nearest to it.", "In its projected form, r²SCAN sees the spin density only along the direction that is being tested, so a tilt of the spins away from that direction has no exchange field. Symmetry lets the spins cant when they lie along some of these directions. The projected form leaves out the energy of that canting, which can exceed the whole anisotropy, and reverse its sign.", "The finest k-mesh has 864 points. The directions' energies are summed on it by tetrahedra, which have no smearing but converge more slowly with the k-mesh. The density, the spin and orbital moments and the elements' shares have a Gaussian smearing of 0.1 eV. The PAW data and the cutoff, of 528 eV, are the defaults of the DFT code.", "The remaining notes are on the crystal's structure and ground state.", "Against the structure on which the magnetic orders were first compared, the lowest one's relaxation strains the crystal by up to 2.3%."]}, "run_times": {"this_property": ["r²SCAN single point (26 atoms, 108 k-points, spin-polarised): 25 s on 8 vCPUs (Intel Xeon).", "NumPy and SciPy, dipolar sum over the spin density: 16 s on 8 vCPUs (Intel Xeon).", "r²SCAN single point with force-theorem magnetic anisotropy, continued from the converged state (26 atoms, 108 k-points, 864-point k-mesh for the non-self-consistent bands, spin-polarised): 3.6 min on 8 vCPUs (Intel Xeon).", "Together these used 34 vCPU-minutes."]}}